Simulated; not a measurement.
{"formula": "Ta2Ru", "space_group": "P-3m1", "property": "relaxed structure and formation energy", "method": {"name": "r²SCAN", "program": "dft", "known_error": "On alloys and other crystals with few anions or none in our tests, it missed measured formation enthalpies by 0.05 eV per atom and volumes by 1.5% on average. Its competing phases and elements may have used any of our builds. Put on one zero, their energies agreed within 0.13 meV per atom in nine of ten, but about one magnetic run in fifty ended in another state."}, "notes": ["A learned potential took the relaxation's first steps, and DFT finished it. No distortion of lower symmetry was looked for, except any that an order of spins or orbitals brings, so the crystal may be unstable against one.", "The values with spin–orbit coupling rest on a further run, with no atom moved. All the others leave it out.", "The hull is built from a list of measured and predicted phases of these elements, in the same method. Most of those were relaxed by a learned potential and then loosely by DFT, which in a few left the potential's cell as it was.", "In our tests the cohesive energies of 22 transition metals missed by 0.4 eV per atom on average, and a compound carries its elements' errors in proportion.", "The states at the Fermi level are averaged over about 0.1 eV.", "A label such as Ta1 counts that element's sites, in the structure's order.", "The formation energy is relative to bcc Ta and hcp Ru."], "structure": {"cell": {"a": 4.523, "c": 5.526}, "sites": [["Ta", "1a", 0, 0, 0], ["Ta", "1b", 0, 0, 0.5], ["Ta", "2d", "1/3", "2/3", 0.1681], ["Ru", "2d", "1/3", "2/3", 0.6609]], "relaxed_in": "r²SCAN", "before_relaxation": {"source": "a calculated one from the Alexandria database", "space_group": "P-3m1", "cell": {"a": 4.548, "c": 5.557}, "sites": [["Ta", "1a", 0, 0, 0], ["Ta", "1b", 0, 0, 0.5], ["Ta", "2d", "1/3", "2/3", 0.1675], ["Ru", "2d", "1/3", "2/3", 0.6625]]}}, "values": {"formation_energy_eV_per_atom": -0.334, "energy_above_hull_meV_per_atom": 18, "cohesive_energy_eV_per_atom": 7.74, "band_gap_eV": 0.0, "states_at_fermi_level_per_eV_per_atom": 0.35, "unenhanced_sommerfeld_coefficient_mJ_per_K2_per_mol_of_atoms": 0.82, "density_g_per_cm3": 15.7, "volume_Å3_per_atom": 16.32, "magnetic_order": "none", "formation_energy_with_spin_orbit_eV_per_atom": -0.342, "band_gap_with_spin_orbit_eV": 0.0, "states_at_fermi_level_with_spin_orbit_per_eV_per_atom": 0.35, "dimensions_of_bonding": 3, "is_polar": false, "nearest_neighbours_Å": {"Ta–Ru": 2.72, "Ta–Ta": 2.76}, "neighbours": {"Ta1": "8 Ta (2 at 2.76 and 6 at 2.77 Å) and 6 Ru at 3.21 Å", "Ta2": "6 Ru at 2.76 Å and 8 Ta (2 at 2.76 and 6 at 3.19 Å)", "Ta3": "5 Ru (1 at 2.72, 3 at 2.78 and 1 at 2.80 Å) and 9 Ta (3 at 2.77, 3 at 3.19 and 3 at 3.20 Å)", "Ru": "11 Ta (8 at 2.72 to 2.80 and 3 at 3.21 Å) and 3 Ru at 3.16 Å"}, "lowest_mixture_of_other_formulas": [{"formula": "Ta3Ru", "space_group": "P4/mmm", "share_of_atoms": 0.667, "formation_energy_eV_per_atom": -0.313, "structure_is_from": "Alexandria"}, {"formula": "TaRu", "space_group": "P2/m", "share_of_atoms": 0.333, "formation_energy_eV_per_atom": -0.429, "structure_is_from": "our own calculations"}], "energy_above_that_mixture_meV_per_atom": 18}, "notes_on_the_results": {"notes": ["Another structure of this formula, one from Alexandria in space group I4/mmm, lies 3 meV per atom below the crystal, which counts as a tie, and has nearly the same volume.", "No lower state came from starting with parallel or opposed spins."]}, "run_times": {"relaxation_and_ground_state": ["The learned potential PET-MAD, first guess at the structure, which DFT may not use (6 atoms): 13 s on 4 vCPUs (AMD EPYC).", "r²SCAN single point, 9 runs: from 4 s (6 atoms, 8×8×8 k-mesh, light settings) to 21 s (6 atoms, 448 k-points, spin-polarised, light settings) on 4 vCPUs, summing to 1.8 min.", "r²SCAN single point, 2 runs (12 atoms, spin-polarised, light settings): 15 s (224 k-points) and 25 s (256 k-points) on 16 vCPUs (Intel Xeon).", "r²SCAN relaxation (6 atoms, 448 k-points, 6 steps): 20 s on 4 vCPUs (Intel Xeon).", "r²SCAN relaxation (6 atoms, 972 k-points, 5 steps): 16 s on 16 vCPUs (Intel Xeon).", "r²SCAN single point with band energies (6 atoms, 525 k-points, bands at 231 k-points): 34 s on 4 vCPUs (Intel Xeon).", "r²SCAN single point with density of states (6 atoms, 243 k-points, 1,944-point k-mesh for the density of states): 12 s on 4 vCPUs (Intel Xeon).", "r²SCAN+SOC single point with density of states (6 atoms, 243 k-points, 1,944-point k-mesh for the density of states): 8 s on 16 vCPUs (Intel Xeon).", "Together these used 30 vCPU-minutes."]}}